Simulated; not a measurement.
{"formula": "Mg5Rh4Pd", "space_group": "P4/mmm", "property": "relaxed structure and formation energy", "method": {"name": "r²SCAN", "program": "dft", "known_error": "On alloys and other crystals with few anions or none in our tests, it missed measured formation enthalpies by 0.05 eV per atom and volumes by 1.5% on average. Its competing phases and elements may have used any of our builds. Put on one zero, their energies agreed within 0.13 meV per atom in nine of ten, but about one magnetic run in fifty ended in another state."}, "notes": ["A learned potential took the relaxation's first steps, and DFT finished it. No distortion of lower symmetry was looked for, except any that an order of spins or orbitals brings, so the crystal may be unstable against one.", "The hull is built from a list of measured and predicted phases of these elements, in the same method. Most of those were relaxed by a learned potential and then loosely by DFT, which in a few left the potential's cell as it was.", "In our tests the cohesive energies of 22 transition metals missed by 0.4 eV per atom on average, and a compound carries its elements' errors in proportion.", "The states at the Fermi level are averaged over about 0.1 eV.", "A label such as Mg1 counts that element's sites, in the structure's order.", "The formation energy is relative to hcp Mg, fcc Rh and fcc Pd (ferromagnetic in r²SCAN, unlike the real metal; the moments lower that metal by about 10 meV per Pd atom).", "Our list of phases has no other structure of this formula, so none was compared."], "values": {"formation_energy_eV_per_atom": -0.533, "energy_above_hull_meV_per_atom": 2, "cohesive_energy_eV_per_atom": 3.97, "band_gap_eV": 0.0, "states_at_fermi_level_per_eV_per_atom": 0.39, "unenhanced_sommerfeld_coefficient_mJ_per_K2_per_mol_of_atoms": 0.93, "density_g_per_cm3": 7.12, "volume_Å3_per_atom": 14.92, "magnetic_order": "none", "dimensions_of_bonding": 3, "is_polar": false, "nearest_neighbours_Å": {"Mg–Rh": 2.66, "Mg–Pd": 2.73}, "neighbours": {"Mg1": "8 Rh at 2.68 Å and 6 Mg (2 at 3.06 and 4 at 3.10 Å)", "Mg2": "8 Rh (4 at 2.68 and 4 at 2.69 Å) and 6 Mg (1 at 3.05, 1 at 3.06 and 4 at 3.10 Å)", "Mg3": "4 Rh at 2.66 Å, 4 Pd at 2.73 Å and 5 Mg (1 at 3.05 and 4 at 3.10 Å)", "Rh1": "8 Mg at 2.68 Å and 6 Rh (1 at 3.06, 1 at 3.08 and 4 at 3.10 Å)", "Rh2": "8 Mg (4 at 2.66 and 4 at 2.69 Å), 5 Rh (1 at 3.08 and 4 at 3.10 Å) and 1 Pd at 3.13 Å", "Pd": "8 Mg at 2.73 Å, 4 Pd at 3.10 Å and 2 Rh at 3.13 Å"}, "lowest_mixture_of_other_formulas": [{"formula": "Mg3Rh2Pd", "space_group": "Cmmm", "share_of_atoms": 0.6, "formation_energy_eV_per_atom": -0.58, "structure_is_from": "Alexandria"}, {"formula": "MgRh", "space_group": "Pm-3m", "share_of_atoms": 0.4, "formation_energy_eV_per_atom": -0.467, "structure_is_from": "the Materials Project"}], "energy_above_that_mixture_meV_per_atom": 2}, "structure": {"cell": {"a": 3.105, "c": 15.477}, "sites": [["Mg", "1a", 0, 0, 0], ["Mg", "2g", 0, 0, 0.1979], ["Mg", "2g", 0, 0, 0.3949], ["Rh", "2h", 0.5, 0.5, 0.0988], ["Rh", "2h", 0.5, 0.5, 0.2978], ["Pd", "1d", 0.5, 0.5, 0.5]], "relaxed_in": "r²SCAN", "before_relaxation": {"source": "a calculated one from the Alexandria database", "space_group": "P4/mmm", "cell": {"a": 3.136, "c": 15.604}, "sites": [["Mg", "1a", 0, 0, 0], ["Mg", "2g", 0, 0, 0.1983], ["Mg", "2g", 0, 0, 0.3946], ["Rh", "2h", 0.5, 0.5, 0.099], ["Rh", "2h", 0.5, 0.5, 0.298], ["Pd", "1d", 0.5, 0.5, 0.5]]}}, "notes_on_the_results": {"notes": ["The relaxed crystal is itself among the listed phases, one from Alexandria.", "No lower state came from starting with parallel or opposed spins."]}, "run_times": {"relaxation_and_ground_state": ["The learned potential PET-MAD, first guess at the structure, which DFT may not use (10 atoms): 16 s on 4 vCPUs (AMD EPYC).", "r²SCAN single point, 7 runs (10 atoms): from 10 s (256 k-points, light settings) to 27 s (256 k-points, spin-polarised, light settings) on 4 vCPUs (AMD EPYC), summing to 2.1 min.", "r²SCAN single point, 4 runs (20 atoms, 128 k-points, spin-polarised, light settings): 10 to 19 s each on 16 vCPUs (AMD EPYC), summing to 57 s.", "r²SCAN relaxation (10 atoms, 288 k-points, 5 steps): 8 s on 16 vCPUs (AMD EPYC).", "r²SCAN single point with band energies (10 atoms, 324 k-points, bands at 162 k-points): 10 s on 16 vCPUs (AMD EPYC).", "Together these used 29 vCPU-minutes."]}}